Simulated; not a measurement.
{"formula": "SrCo2P2", "space_group": "I4/mmm", "property": "plasma frequency and Fermi velocity", "method": {"name": "r²SCAN", "program": "The DFT code and BoltzTraP2 26.3.1", "known_error": "In our tests on 28 metals, its plasma frequencies missed the measured ones by 13% in the median and were mostly too high, most of all in the magnets Fe and FeSn, at 1.7 and 2.6 times the measured."}, "notes": ["BoltzTraP2 interpolated the bands from 210 irreducible k-points. The sums over the Fermi surface are at 300 K, without spin–orbit coupling. The plasma frequency is Drude's, unscreened. All electrons are taken to have one mean free path λ, which isn't calculated. Correlations that make electrons heavier are left out.", "These are the figures of the magnetic order that is given, and can change much with that order.", "The remaining notes are on the crystal's structure and ground state.", "r²SCAN can give a metal moments that are too large, or that the real one lacks, and can choose the wrong order."], "caution": "The crystal's structure or ground state is in some doubt; see the notes after the results.", "structure": {"cell": {"a": 3.791, "c": 11.459}, "sites": [["Sr", "2a", 0, 0, 0], ["Co", "4d", 0, 0.5, 0.25], ["P", "4e", 0, 0, 0.3462]], "relaxed_in": "r²SCAN", "starting_structure": "a measured one from the Crystallography Open Database"}, "values": {"plasma_frequency_eV": 4.35, "rms_fermi_velocity_1e5_m_per_s": 5.05, "resistivity_times_mean_free_path_1e-16_ohm_m2": 13.7, "lowest_plasma_frequency_eV": 2.88, "highest_plasma_frequency_eV": 4.92, "resistivity_times_mean_free_path_along_best_axis_1e-16_ohm_m2": 10.7, "resistivity_times_mean_free_path_along_worst_axis_1e-16_ohm_m2": 30.2, "spin_polarisation_of_current_percent": 29}, "ground_state": {"method": "r²SCAN", "program": "dft", "energy_above_hull_meV_per_atom": 0, "magnetic_order": "ferromagnetic", "kind_of_order_is_decided_in_this_method": false}, "notes_on_the_results": {"notes": ["The plasma frequency is 4.92 eV in the ab plane and 2.88 along c, with a root mean square of 4.35.", "The resistivity times λ is 10.7 × 10⁻¹⁶ Ω m² in the ab plane and 30.2 along c, with a harmonic mean of 13.7.", "The mean plasma frequency is 3.50 eV for the majority spin and 2.58 eV for the minority spin, which add in squares. In these sums the two spins have 0.30 and 0.16 states per eV and atom, with root-mean-square velocities of 5.04 and 5.08 × 10⁵ m/s. With one relaxation time, the current's spin polarisation is 29%, in favour of the majority spin.", "The remaining notes are on the crystal's structure and ground state.", "The magnetic order is undecided, since the lowest states are too close to rank with confidence."]}, "run_times": {"this_property": ["r²SCAN single point with band energies (5 atoms, 1,600 k-points, bands at 89 k-points, spin-polarised): 31 s on 4 vCPUs (AMD EPYC).", "r²SCAN single point with band energies, 2 runs (5 atoms, 1,600 k-points, spin-polarised): 10 s (bands at 210 k-points) and 16 s (bands at 320 k-points) on 16 vCPUs (AMD EPYC).", "BoltzTraP2, band interpolation and Boltzmann transport, 2 runs (5 atoms, 10 bands): 10 s (89 irreducible k-points) and 11 s (210 irreducible k-points) on 4 vCPUs (Intel Xeon).", "Together these used 10 vCPU-minutes."]}}